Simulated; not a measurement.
{"formula": "BaTiO3", "space_group": "Pm-3m", "property": "the elastic constants, and the bulk, shear and Young's moduli", "method": {"name": "small strains, starting from the crystal as relaxed in optB88-vdW", "program": "VASP 6.6.1", "run_in": "optB88-vdW", "as_run": ["VASP strained the relaxed crystal, in optB88-vdW."], "in_general": "The cell is strained slightly along each independent direction, its atoms are relaxed, and the elastic constants are read from the stresses, in the ground state's own method and magnetic order. The moduli are Hill's means for a dense polycrystal at 0 K. They say how a perfect crystal gives at first, and nothing of when it yields or breaks. Our DFT code, VASP or ABINIT gives the forces and stresses, and our own scripts fit the constants to them. Outside our DFT code they also relax the atoms, and they correct VASP's stress for its cutoff."}, "notes": ["VASP strained the relaxed crystal, in optB88-vdW."], "structure": {"cell": {"a": 4.006}, "sites": [["Ba", "1a", 0, 0, 0], ["Ti", "1b", 0.5, 0.5, 0.5], ["O", "3c", 0, 0.5, 0.5]], "relaxed_in": "optB88-vdW", "starting_structure": "a calculated one from the Materials Project"}, "values": {"bulk_modulus_in_GPa": 172, "shear_modulus_in_GPa": 113, "Young's_modulus_in_GPa": 278}, "notes_on_the_results": {"notes": ["Elastic constants in GPa (atoms relaxed under strains of about 1%): C₁₁ = 301, C₁₂ = 107, C₄₄ = 125.", "A polycrystal, by Hill's mean: bulk modulus 172 GPa, shear modulus 113 GPa, Young's modulus 278 GPa, Poisson's ratio 0.23."]}, "run_times": {"this_calculation": ["The learned potential PET-OMat, finite-difference Hessian to precondition DFT's relaxation, 2 runs (5 atoms): 1 s each on 4 vCPUs (AMD EPYC).", "VASP, optB88-vdW relaxation in a fixed cell for the elastic constants, 2 runs (5 atoms, 7×7×7 k-mesh, 1 step): 36 to 40 s each on 16 vCPUs.", "Together these used 20 vCPU-minutes."]}}